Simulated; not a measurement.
{"formula": "GdFeO3", "space_group": "Pnma", "property": "the optical frequencies, with the atoms that move in each", "method": {"name": "lattice dynamics at Γ, starting from the crystal as relaxed in HSE06", "program": "our DFT code", "run_in": "HSE06", "as_run": ["Our DFT code calculated the vibrations at Γ by perturbation theory in HSE06, for the relaxed crystal, in its magnetic order and averaged over that order's domains. The force constants come from a coarser k-mesh than usual, on which soft polar vibrations come out too soft."], "in_general": "The harmonic frequencies at the zone centre of the primitive cell are calculated in the ground state's own method and magnetic order, for a metal or an insulator. They leave out the longitudinal shift, anharmonicity and the rest of the zone, so they can't show that a crystal is stable. Against 15 or more crystals' measurements, r²SCAN's and HSE06's highest frequency was typically 2 or 3% off, more if soft. Our DFT code gives the force constants, or VASP the forces on displaced atoms, from which our own scripts take them. The scripts impose the crystal's symmetry and the acoustic sum rule, and find the modes."}, "notes": ["Our DFT code calculated the vibrations at Γ by perturbation theory in HSE06, for the relaxed crystal, in its magnetic order and averaged over that order's domains. The force constants come from a coarser k-mesh than usual, on which soft polar vibrations come out too soft."], "structure": {"cell": {"a": 5.607, "b": 7.67, "c": 5.341}, "sites": [["Gd", "4c", 0.0635, 0.25, 0.4834], ["Fe", "4a", 0, 0, 0], ["O", "4c", 0.4653, 0.25, 0.6032], ["O", "8d", 0.199, 0.5538, 0.6976]], "relaxed_in": "HSE06", "starting_structure": "a measured one from the Crystallography Open Database"}, "values": {"lowest_optical_vibration_at_Γ_in_cm⁻¹": 83, "highest_vibration_at_Γ_without_the_longitudinal_shift_in_cm⁻¹": 665}, "notes_on_the_results": {"notes": ["Optical vibrations at Γ in cm⁻¹, each with the element that has the largest share of its kinetic energy: 83 (85% Gd), 100 (80% Gd), 109 (98% Gd), 110 (80% Gd), 110 (98% Gd), 125 (96% Gd), 135 (89% Gd), 148 (87% Gd), 155 (41% O), 157 (98% Gd), 162 (60% Fe), 165 (81% Fe), 171 (36% Gd), 188 (54% Fe), 198 (95% Fe), 234 (52% O), 240 (61% O), 240 (93% O), 243 (64% Fe), 248 (89% O), 262 (70% Fe), 280 (60% Fe), 289 (98% O), 290 (65% O), 300 (63% Fe), 305 (84% Fe), 308 (78% Fe), 319 (96% O), 328 (71% O), 329 (83% O), 330 (100% O), 337 (57% O), 341 (83% O), 346 (60% Fe), 347 (96% O), 351 (99% O), 385 (81% O), 395 (98% O), 407 (100% O), 412 (100% O), 412 (100% O), 418 (84% O), 459 (100% O), 474 (99% O), 477 (96% O), 478 (100% O), 486 (98% O), 490 (97% O), 513 (98% O), 515 (98% O), 524 (98% O), 534 (100% O), 538 (82% O), 544 (98% O), 612 (98% O), 636 (100% O), 665 (100% O). In a polar crystal these are the transverse frequencies.", "Each element's frequency in cm⁻¹, if one of its atoms moved in every primitive cell, all in step, with the other atoms held, as a root mean square over sites and directions: Gd 145, Fe 264 and O 421. The root mean square of all the frequencies at Γ, with the three acoustic ones as zero, is 353 cm⁻¹."]}, "run_times": {"this_calculation": ["Our DFT code, HSE06 DFPT Γ-point phonons with their ground state (20 atoms, 3×3×3 k-mesh, spin-polarised): 56 min on 32 vCPUs (AMD EPYC)."]}}